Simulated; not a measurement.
{"formula": "Sr2CeNpS6", "space_group": "P2_1/c", "property": "electric field gradients and quadrupole couplings", "method": {"name": "r²SCAN+rVV10", "program": "dft", "known_error": "In our tests on 74 crystals, none a known magnet or with a U, 83 quadrupole couplings lay typically 10% from the measured ones, but small ones can be far off, and in four salts with nearly degenerate d orbitals Fe's Mössbauer splittings were mostly 1.6 to 3 times too large."}, "notes": ["The gradients are for atoms at rest. Vzz is the tensor's principal value of largest size. A coupling is the size of eQVzz/h, for the isotope's tabulated quadrupole moment Q (Stone, IAEA, INDC(NDS)-0833, 2021). A site's number counts its element's sites in the structure's order.", "Spin–orbit coupling is left out, which can move the gradients at and beside Ce and Np. In our tests it moved some heavy elements' by next to nothing, and Bi's in Bi₂Se₃ by over half.", "The gradients are those of the magnetic state, whose order, uneven filling of the orbitals or slight distortion can give a site a gradient or an asymmetry that the structure's symmetry forbids. Where it makes a site's atoms differ, the largest is given. An NQR line leaves out the hyperfine field of that order, which would split it.", "The remaining notes are on the crystal's structure and ground state.", "r²SCAN leaves the 4f electron of trivalent Ce at the Fermi level, which can make an insulator a metal. A partly filled 4f shell has several states in r²SCAN, and a calculation can end in one that is up to 0.1 eV per atom above the lowest.", "A partly filled 5f shell has several states in r²SCAN, and a calculation can end in one that is up to 0.1 eV per atom above the lowest, with another gap and another ranking of the magnetic orders.", "The ground state's moments on neptunium are the spins alone, without the orbital moments that spin–orbit coupling brings. The real moments on neptunium, and their order, may be quite different, or they may vanish.", "r²SCAN puts the filled 5f levels of neptunium too high and the empty ones too low, so the real gap may be much wider than r²SCAN's.", "With spin–orbit coupling a gap in r²SCAN+rVV10 is usually too narrow, so it needn't be nearer the real one than the gap without.", "r²SCAN+rVV10 can choose the wrong magnetic order, or give one to a crystal that really has none."], "caution": "Some of these results are doubtful; see the notes after them.", "structure": {"cell": {"a": 6.927, "b": 7.467, "c": 12.282, "beta": 124.32}, "sites": [["Sr", "4e", 0.2777, 0.0813, 0.75], ["Ce", "2a", 0, 0, 0], ["Np", "2d", 0.5, 0, 0.5], ["S", "4e", 0.1322, 0.041, 0.2517], ["S", "4e", 0.2511, 0.6918, 0.0622], ["S", "4e", 0.377, 0.195, 0.0624]], "relaxed_in": "r²SCAN+rVV10", "starting_structure": "a calculated one from the Alexandria database"}, "values": {"sites": {"Sr": {"Vzz_1e21_V_per_m2": -3.79, "asymmetry": 0.57, "isotope": "87Sr", "quadrupole_coupling_size_MHz": 27.9, "highest_NQR_line_MHz": 4.53}, "Ce": {"Vzz_1e21_V_per_m2": null}, "Np": {"Vzz_1e21_V_per_m2": null}, "S1": {"Vzz_1e21_V_per_m2": -0.6, "asymmetry": 0.04, "Vzz_axis": "at 82° to its shortest bond (to Np)", "isotope": "33S", "quadrupole_coupling_size_MHz": 1.01, "highest_NQR_line_MHz": 0.503}, "S2": {"Vzz_1e21_V_per_m2": 1.46, "asymmetry": 0.87, "Vzz_axis": "at 85° to its shortest bond (to Np)", "isotope": "33S", "quadrupole_coupling_size_MHz": 2.45, "highest_NQR_line_MHz": 1.37}, "S3": {"Vzz_1e21_V_per_m2": 1.4, "asymmetry": 0.97, "Vzz_axis": "at 85° to its shortest bond (to Np)", "isotope": "33S", "quadrupole_coupling_size_MHz": 2.35, "highest_NQR_line_MHz": 1.35}}}, "ground_state": {"method": "r²SCAN+rVV10", "program": "dft", "energy_above_hull_meV_per_atom": 45, "magnetic_order": "ferromagnetic", "kind_of_order_is_decided_in_this_method": false}, "notes_on_the_results": {"notes": ["In 10²¹ V/m², Vzz comes out as −3.31 (asymmetry 0.58) at Ce and −6.78 (asymmetry 0.50) at Np. That isn't given as a value, since the f shell may be partly filled, and this calculation can't be relied on for which of its orbitals are filled.", "By Löwdin's projections, S1's p orbital along the axis of Vzz holds 1.59 electrons, and the two across it 1.53 each on average; S2's p orbital along the axis of Vzz holds 1.57 electrons, and the two across it 1.54 each on average; S3's p orbital along the axis of Vzz holds 1.57 electrons, and the two across it 1.54 each on average. These counts move charge from anions to cations, so they compare only between sites with like neighbours, and to about 0.03 electron. In our tests an imbalance of under 0.2 electron followed the gradient poorly.", "Where the asymmetry is near 1, Vzz's sign and axis say little.", "The remaining notes are on the crystal's structure and ground state.", "The magnetic order is undecided, since the lowest states are too close to rank with confidence.", "The gap depends on the order: in r²SCAN+rVV10 and on the same k-points, another state, with opposed spins and no net moment, has a gap that is 0.15 eV wider.", "Its Ce comes out tetravalent, with no moment, which is doubtful in a compound without N, O, F or Cl: in our tests Ce was trivalent in all 30 such compounds that had a gap and a measured structure, though most of their formulas ask for that. So the real crystal, if it exists, may have moments on Ce, and then a narrower gap or none, whatever the method's usual error."]}, "run_times": {"this_property": ["r²SCAN+rVV10 single point with electric field gradients (20 atoms, 72 k-points, spin-polarised): 2.4 min on 16 vCPUs (AMD EPYC).", "r²SCAN+rVV10 single point (20 atoms, 72 k-points, spin-polarised): 3.9 min on 16 vCPUs (Intel Xeon).", "Together these used 1.7 vCPU-hours."]}}